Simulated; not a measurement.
{"formula": "CsNaLiH3", "space_group": "Cmcm", "property": "refractive index and optical absorption", "method": {"name": "r²SCAN by independent particles, moved to HSE06's gap, without excitons, local fields, phonons or spin–orbit coupling", "program": "dft", "known_error": "In our tests on 54 crystals with direct gaps over 1.2 eV, it missed the refractive index measured below the gap by 3% on average, while Abbe numbers were about a quarter too high, and absorption near the edge was often only half the measured."}, "notes": ["The onsets share the error of HSE06's gap. In our tests on 150 semiconductors to which it gave 1 to 4 eV, HSE06 missed the measured gap by 0.3 eV on average, and was up to about 1 eV too narrow in ionic ones.", "Coordinates of k are in the reciprocal axes of the conventional cell.", "The remaining notes are on the crystal's structure and ground state.", "The gap in r²SCAN is typically 20 to 30% too narrow, by our tests."], "values": {"refractive_index_at_long_wavelengths": 1.76, "electronic_permittivity": 3.1, "refractive_index_at_589_nm": 1.81, "refractive_index_at_589_nm_by_polarisation": {"along a": 1.81, "along b": 1.81, "along c": 1.82}, "birefringence_at_long_wavelengths": 0.008, "birefringence_at_589_nm": 0.008, "abbe_number": 19, "onset_of_direct_absorption_at_1_per_μm_eV": 4.57, "onset_above_band_gap_eV": 0.71, "onset_of_direct_absorption_at_10_per_μm_eV": 4.85, "direct_absorption_at_589_nm_per_μm": 0, "efficiency_of_an_ideal_solar_cell_0.5_μm_thick_by_direct_absorption_percent": 0.0}, "structure": {"cell": {"a": 6.085, "b": 10.958, "c": 6.061}, "sites": [["Cs", "4c", 0, 0.2435, 0.25], ["Na", "4c", 0, 0.562, 0.25], ["Li", "4c", 0, 0.9419, 0.25], ["H", "4c", 0, 0.7682, 0.25], ["H", "8e", 0.2299, 0, 0]], "relaxed_in": "r²SCAN", "starting_structure": "a calculated one from the Alexandria database"}, "ground_state": {"method": "r²SCAN", "program": "dft", "energy_above_hull_meV_per_atom": 35, "magnetic_order": "none"}, "notes_on_the_results": {"notes": ["Every transition is moved up by 0.38 eV, which makes the least direct gap 4.07 eV, as in HSE06. The band gap in HSE06 is 3.86 eV, and without phonons nothing is absorbed between the two.", "The transition across r²SCAN's least direct gap, at a point near k = (0, 0.45, 0), is forbidden or nearly so: its Kane energy 2|p|²/m is under 0.01 eV. The first transition at that point whose mean Kane energy is 1 eV or more lies 1.42 eV higher.", "Direct absorption that is under 1 per μm, but can still matter in a thick piece, begins at the least direct gap of 4.07 eV.", "Some polarisation reaches 1 per μm at 4.42 eV, and at 4.59 eV all of them do, a spread of 0.17 eV. By axis, it is first reached at 4.59 eV along a, 4.59 eV along b and 4.42 eV along c.", "Up to 11 eV, the mean ε₂, smoothed by 0.1 eV, has peaks of 5.3 at 5.9 eV and 5.6 at 6.7 eV."]}, "run_times": {"this_property": ["HSE06 single point with band energies (12 atoms, 3×3×3 k-mesh, bands at 8 k-points): 11 s on 16 vCPUs (Intel Xeon).", "r²SCAN single point with independent-particle optics (12 atoms, 96 k-points, 48-point k-mesh for the optics, 66 bands, k·p interpolation between the k-points): 43 s on 4 vCPUs (Intel Xeon).", "r²SCAN single point with independent-particle optics (12 atoms, 96 k-points, 1 k-point for the optics, 23 empty bands): 14 s on 4 vCPUs (Intel Xeon).", "Together these used 6.7 vCPU-minutes."]}}